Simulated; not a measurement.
{"material": "amorphous La₆₁Si₂₂Al₁₁Zr₆ oxide", "family": "amorphous high-κ oxides", "design": {"base": "La", "second": "Si", "second_percent": 22, "third": "Al", "third_percent": 11, "fourth": "Zr", "fourth_percent": 6, "nitrogen": 0}, "nominal_atomic_percent": {"Al": 4.17, "La": 23.11, "O": 62.12, "Si": 8.33, "Zr": 2.27}, "method": "One cell of this glass, which learned potentials quenched from the melt and DFT then relaxed. One cell's values scatter about the glass's. Springs kept the hot anions from pairing. So fast a quench leaves more disorder than a real glass has, and the composition may really crystallise or unmix. VASP then calculated the cells in r²SCAN+rVV10 at one k-point, without spin. A cell counts as relaxed if no force is over 0.15 eV/Å. A learned potential proposes how the ions follow a strain or a field, and directions in which it slides are pinned. That can leave one cell's modulus a fifth too high. The moduli are Voigt's averages, an upper bound. Neighbours are counted within 1.32 times the cation's usual distance to its three nearest anions, and their means are over the cations. The mean bond length averages each kind of bond's median. The formation energy is from the elements' crystals and molecules, whose runs had their own cutoff and k-meshes, with no correction. The electrons' responses are plain r²SCAN's. The spectrum is of independent electrons on a finer mesh, with the empty bands raised by HSE06's shift. Tauc's line is fitted where α is 30,000 to 200,000 per cm, and no gap is given where it ends well below the cells' lowest transitions. The index is at 633 nm, from ε∞ in a finite field, with that spectrum's dispersion.", "check_against_measurements": {"summary": "Against measurements on dense films and bulk glasses of oxides and oxynitrides, this method's mean error, and its root-mean-square error in a change, were: density 1% low and 5% (45 cases); Young's modulus 18% low and 21% (29 cases); index 1% high and 3% (34 cases); dielectric constant κ 3% low and 37% (76 cases); Tauc gap 13% low and 23% (31 cases, and 1 with no value). Over amorphous materials of all sorts, they were 1% high and 2% for 50 bond lengths, and 1% high and 13% for 53 coordination numbers. No formation energy or thermal conductivity was compared.", "properties": {"density": {"bar": "met", "least_change_taken_as_resolved": "12%"}, "Young's modulus": {"bar": "missed, with an error in a change of 21% (23% among films), against a bar of 11% and 64% for predicting no change", "least_change_taken_as_resolved": "26%"}, "refractive index": {"bar": "missed, with an error in a change of 4.1% among films, against a bar of 3.5% and 19% for predicting no change", "least_change_taken_as_resolved": "7%"}, "dielectric constant κ": {"bar": "missed, with an error in a change of 37% (45% among films), against a bar of 15% and 90% for predicting no change", "least_change_taken_as_resolved": "57%"}, "Tauc gap": {"bar": "missed, with an error in a change of 23%, against a bar of 9% and 39% for predicting no change", "least_change_taken_as_resolved": "26%"}, "mean bond length": {"bar": "missed, with an error in a change of 2.7% among films, against a bar of 2% and 22% for predicting no change", "least_change_taken_as_resolved": "4%"}, "mean coordination number": {"bar": "missed, with an error in a change of 13% (15% among films), against a bar of 10% and 69% for predicting no change", "least_change_taken_as_resolved": "17%"}}}, "known_limit": "In the comparison with measurements, five of nine films with much La or Zr had a calculated κ of 1.6 to 1.8 times the measured one, though two of LaLuO₃ had a third too little. So a rise in κ that comes from adding either may not be real.", "atoms_in_the_cell": {"Al": 5, "La": 23, "O": 62, "Si": 8, "Zr": 2}, "density_g_per_cm3": 5.189, "youngs_modulus_gpa": 81.535, "mean_coordination": 5.921, "mean_bond_length_angstrom": 2.272, "formation_energy_ev_per_atom": -3.542, "static_dielectric_constant": 16.889, "refractive_index": 1.912, "tauc_gap_ev": 5.622, "bulk_modulus_gpa": 77.589, "shear_modulus_gpa": 30.771, "electronic_dielectric_constant": 3.566, "hse06_gap_between_levels_at_gamma_ev": 5.366, "failures": [], "structure_from_the_learned_potential": {"cubic_cell_side_angstrom": 11.494, "positions_angstrom": {"Al": [[0.22, 9.282, 0.737], [9.558, 11.177, 1.684], [5.411, 2.425, 10.23], [6.275, 1.763, 5.644], [0.395, 10.306, 6.837]], "La": [[10.23, 3.243, 1.693], [11.162, 6.316, 10.687], [1.544, 4.712, 7.584], [8.843, 4.308, 5.515], [9.041, 2.884, 9.191], [3.272, 1.137, 6.87], [4.984, 10.622, 9.733], [2.508, 7.094, 1.676], [6.934, 7.378, 6.378], [4.373, 4.7, 4.371], [4.371, 6.119, 10.111], [9.632, 7.208, 2.952], [2.029, 8.598, 9.177], [0.874, 0.387, 3.529], [8.664, 0.094, 6.745], [2.906, 3.034, 1.394], [10.63, 7.288, 6.619], [5.815, 4.034, 7.642], [6.502, 8.085, 0.954], [9.109, 9.334, 9.414], [0.584, 0.303, 10.135], [4.335, 10.215, 3.723], [6.467, 4.532, 1.117]], "O": [[0.531, 6.881, 8.448], [10.687, 1.053, 8.291], [2.771, 0.113, 4.768], [7.291, 2.069, 7.035], [6.179, 1.012, 11.037], [5.754, 0.071, 5.655], [8.889, 6.753, 5.174], [7.08, 0.11, 2.896], [8.273, 10.176, 4.903], [4.675, 6.561, 1.266], [6.454, 9.082, 3.19], [6.767, 3.486, 9.8], [1.928, 9.431, 1.09], [8.689, 7.504, 8.062], [0.609, 4.29, 0.465], [7.865, 2.734, 1.984], [11.18, 10.915, 1.184], [11.485, 9.361, 10.453], [6.853, 10.009, 7.595], [1.224, 2.33, 7.111], [5.256, 8.997, 5.674], [0.101, 4.105, 9.377], [1.82, 2.339, 10.632], [1.451, 10.78, 8.143], [4.534, 3.536, 11.296], [8.694, 0.458, 0.426], [10.31, 9.733, 7.353], [7.547, 2.104, 4.472], [6.222, 6.283, 8.34], [6.411, 5.188, 5.587], [9.53, 0.991, 2.926], [4.828, 3.535, 2.573], [8.989, 7.515, 10.668], [4.246, 10.559, 7.529], [7.139, 10.069, 10.86], [0.658, 2.809, 3.162], [6.562, 6.236, 10.949], [10.775, 2.233, 11.002], [2.095, 6.833, 10.845], [2.723, 8.482, 3.821], [2.335, 4.435, 5.395], [11.315, 7.661, 1.245], [2.834, 10.958, 10.733], [2.695, 0.408, 1.787], [7.703, 6.411, 2.053], [4.632, 1.698, 8.833], [1.121, 8.873, 6.044], [4.453, 9.966, 1.2], [4.814, 2.697, 5.73], [9.171, 4.765, 10.69], [2.351, 5.047, 2.796], [8.806, 9.713, 2.304], [0.015, 0.284, 5.91], [0.251, 9.585, 3.69], [10.047, 2.373, 6.236], [0.557, 7.006, 4.228], [10.29, 4.891, 3.269], [8.246, 0.398, 9.378], [3.696, 4.901, 8.254], [11.2, 5.016, 5.943], [4.239, 8.44, 9.703], [8.508, 4.72, 7.847]], "Si": [[0.517, 3.277, 10.682], [7.561, 0.172, 10.838], [3.019, 10.617, 0.827], [11.304, 1.622, 6.888], [1.208, 8.509, 4.415], [7.925, 1.513, 3.021], [5.559, 10.238, 6.642], [7.654, 10.112, 3.436]], "Zr": [[0.785, 4.725, 4.136], [7.975, 6.054, 9.501]]}}, "structure_relaxed_by_dft": {"cubic_cell_side_angstrom": 11.481, "positions_angstrom": {"Al": [[0.227, 9.27, 0.734], [9.563, 11.17, 1.674], [5.4, 2.422, 10.228], [6.262, 1.747, 5.648], [0.393, 10.304, 6.826]], "La": [[10.19, 3.248, 1.655], [11.183, 6.324, 10.657], [1.526, 4.711, 7.56], [8.838, 4.305, 5.507], [9.04, 2.869, 9.173], [3.265, 1.118, 6.876], [5.005, 10.618, 9.721], [2.503, 7.087, 1.672], [6.926, 7.356, 6.377], [4.354, 4.691, 4.383], [4.363, 6.105, 10.091], [9.608, 7.192, 2.932], [2.063, 8.609, 9.129], [0.869, 0.391, 3.517], [8.644, 0.102, 6.735], [2.905, 3.036, 1.394], [10.62, 7.297, 6.593], [5.809, 4.027, 7.635], [6.46, 8.096, 0.957], [9.107, 9.31, 9.401], [0.606, 0.304, 10.124], [4.331, 10.223, 3.725], [6.45, 4.548, 1.121]], "O": [[0.544, 6.885, 8.421], [10.678, 1.054, 8.299], [2.764, 0.11, 4.769], [7.273, 2.052, 7.046], [6.181, 1.019, 11.034], [5.733, 0.054, 5.661], [8.872, 6.767, 5.159], [7.051, 0.109, 2.882], [8.274, 10.194, 4.889], [4.668, 6.543, 1.278], [6.45, 9.059, 3.206], [6.75, 3.495, 9.796], [1.93, 9.424, 1.101], [8.687, 7.48, 8.049], [0.622, 4.307, 0.459], [7.841, 2.744, 2.005], [11.183, 10.908, 1.168], [0.005, 9.338, 10.435], [6.838, 9.976, 7.598], [1.229, 2.327, 7.115], [5.237, 8.956, 5.675], [0.097, 4.101, 9.355], [1.836, 2.34, 10.621], [1.457, 10.784, 8.127], [4.524, 3.552, 11.277], [8.697, 0.486, 0.431], [10.303, 9.728, 7.358], [7.551, 2.069, 4.493], [6.221, 6.268, 8.339], [6.401, 5.176, 5.573], [9.516, 0.988, 2.923], [4.821, 3.531, 2.582], [8.998, 7.487, 10.656], [4.223, 10.517, 7.535], [7.142, 10.057, 10.865], [0.645, 2.8, 3.125], [6.549, 6.248, 10.937], [10.777, 2.228, 10.996], [2.106, 6.835, 10.82], [2.726, 8.48, 3.816], [2.312, 4.406, 5.375], [11.32, 7.643, 1.242], [2.851, 10.941, 10.718], [2.704, 0.418, 1.785], [7.682, 6.405, 2.046], [4.613, 1.682, 8.837], [1.114, 8.873, 6.035], [4.465, 9.947, 1.208], [4.804, 2.682, 5.737], [9.154, 4.732, 10.703], [2.329, 5.043, 2.781], [8.795, 9.701, 2.286], [0.004, 0.291, 5.901], [0.244, 9.582, 3.678], [10.027, 2.388, 6.257], [0.555, 6.996, 4.221], [10.26, 4.886, 3.243], [8.233, 0.391, 9.361], [3.68, 4.921, 8.211], [11.177, 5.023, 5.927], [4.256, 8.439, 9.731], [8.489, 4.701, 7.835]], "Si": [[0.529, 3.28, 10.669], [7.564, 0.177, 10.832], [3.027, 10.603, 0.829], [11.289, 1.625, 6.891], [1.206, 8.505, 4.404], [7.916, 1.504, 3.027], [5.54, 10.201, 6.643], [7.647, 10.103, 3.425]], "Zr": [[0.765, 4.713, 4.107], [7.975, 6.035, 9.506]]}}, "run_times": ["melt and quench on the learned potential PET-MAD-S 1.6 (with VASP's single points, to correct its pressure), 6 runs (98 to 103 atoms): 5,655 to 12,151 s each on 4 vCPUs (AMD EPYC).", "r²SCAN+rVV10 relaxation in VASP, 6 runs (98 to 103 atoms): 448 to 1,711 s each on 16 vCPUs (AMD EPYC, Intel Xeon).", "r²SCAN response to a field in VASP, 4 runs (98 to 103 atoms): 1,521 to 3,302 s each on 16 vCPUs (AMD EPYC, Intel Xeon).", "r²SCAN+rVV10 force constants in VASP, 4 runs (98 to 103 atoms): 869 to 1,767 s each on 16 vCPUs (AMD EPYC, Intel Xeon).", "r²SCAN+rVV10 elastic constants in VASP, 6 runs (98 to 103 atoms): 1,335 to 2,630 s each on 16 vCPUs (AMD EPYC, Intel Xeon).", "HSE06 levels in VASP, 4 runs (98 to 103 atoms): 323 to 370 s each on 16 vCPUs (AMD EPYC, Intel Xeon).", "r²SCAN optical spectrum in VASP, 4 runs (98 to 103 atoms): 771 to 1,833 s each on 16 vCPUs (AMD EPYC, Intel Xeon).", "r²SCAN response to a field in VASP (again, by damped steps, as the Born charges had missed their sum rule) (100 atoms): 3,959 s on 16 vCPUs (AMD EPYC)."]}